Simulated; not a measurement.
{"step": "CH3CC* → CH2CC* + H*", "face": "Ru(0001)", "about": "Part of a network of reactions for the thermal atomic layer deposition of Ru on itself. The slab was cut from the crystal at rev-vdW-DF2's lattice (a = 2.711, c = 4.276 Å), and is 6.4 Å thick, with its lowest 50% of atoms held. In rev-vdW-DF2's tests of this slab with Cl, CO and an adatom, a finer k-mesh than the energies' moved an energy of adsorption by up to 0.01 eV (0.5%), a wider cell (where the site was the same) by 0.01 eV (0.6%), and more held layers by 0.07 eV (3.3%), where the percentages are of those energies' mean size.", "method": "Plane-wave PAW DFT in our DFT code. rev-vdW-DF2 made the structures and vibrations, from starts that learned potentials proposed, and r²SCAN+rVV10, optB88-vdW and RPBE are single points on those structures. optB88-vdW is close kin to rev-vdW-DF2, so their agreement shows little, and RPBE has no dispersion, so it binds large fragments too weakly. A star marks what is adsorbed. Each fragment is alone in its cell on a clean face, where a film that grows is crowded and rough. Energies are electronic, with no zero-point energy unless they say so. The slab is Ru64, with its lowest 32 atoms held, in a cell of 1.02 nm² by 22.5 Å, with a dipole correction. Its k-mesh is 2×2 shifted for structures and 3×3 shifted for energies, which are extrapolated from a Gaussian smearing of 0.2 eV. Each energy had a search for lower electronic states. rev-vdW-DF2's also tested for a magnet, and the other methods have spin only where it found one. Wavenumbers are with the slab held still, so by the reduced mass the stretch of a bond to one of its atoms is too low, by up to about half where that atom is much the lighter. Reactants and products are each at their lowest found, and apart, from runs that aren't among those timed here. Atoms count as bonded within 1.22 times the sum of their covalent radii plus 0.1 Å, and hollows of different stacking aren't told apart.", "search": "The learned potential PET-MAD began 18 scans and 40 guesses with the bonds half made, and refined the lowest, which it also tried at 24 other places. DFT tried 2 of the lowest paths, and a lower one may exist. Moves between sites and conformers are taken to be faster than the step. One calculator jumped between all these structures, which is the likely cause of any warning on its trajectory's energy.", "known_errors": ["Against 15 barriers of small molecules on Ru, Rh, Ir and NiAl, derived from measurements (three are those of functionals that match molecular beams, one of them RPBE), the mean absolute error was 0.41 eV (46% of the mean size) in rev-vdW-DF2, 0.50 (55%) in r²SCAN+rVV10, 0.35 (39%) in optB88-vdW and 0.16 (18%) in RPBE. On average rev-vdW-DF2 put the 7 from the gas 0.56 eV (77%) too low, the 5 splittings on the surface 0.29 eV (31%) too low and the 3 recombinations 0.28 eV (22%) too high. In rev-vdW-DF2, 29 differences between them of over 0.2 eV (0.87 on average) were 58% off, and 86% had the right sign. So rev-vdW-DF2 missed our pass mark (0.2 eV and 25%, with differences under 50% off and 85% right in sign). RPBE met it. Trends between faces are barely tested. No measured case had a halogen, a precursor or a large ligand, or was on Mo or a silicide.", "A random 162 steps were searched again on PET-MAD alone, about three times as hard and from another seed. In rev-vdW-DF2 its top was over 0.1 eV lower (about 14% of a typical barrier) in 24, and that much higher in 11. Only 10 of the lower ones were converged saddles that lead to the products, and those were at most 0.5 eV lower.", "As a test of the program alone, VASP made r²SCAN+rVV10 single points on the same structures for 1099 steps of smaller fragments without spin. Its barriers differed from our DFT code's by a mean 0.004 eV (0.6% of their mean size), and by at most 0.03."], "outcome": "The top is a saddle that was converged on DFT's forces, with a negative curvature along its mode. DFT relaxations from its two sides gave the structures before and after it. Those could stop at 0.05 eV/Å, so either may be a shelf and no true minimum.", "top_above_the_reactants_eV": {"rev-vdW-DF2": 0.74, "r²SCAN+rVV10": 0.72, "optB88-vdW": 0.83, "RPBE": 0.92, "range": "0.20 eV, 25% of their mean size (0.11 eV without RPBE)"}, "reaction_energy_eV": {"rev-vdW-DF2": 0.14, "r²SCAN+rVV10": 0.08, "optB88-vdW": 0.2, "RPBE": 0.34, "range": "0.26 eV, 137% of their mean size (0.12 eV without RPBE)", "signs": "agree"}, "rates": {"about": "By transition-state theory, at kT/h over the highest in free energy of the top and the two sides, with no tunnelling, diffusion or count of equivalent paths. Where two fragments meet, a constant is per site, and is to be multiplied by both coverages. The adsorbate's atoms vibrate harmonically on a rigid slab, with imaginary modes and those under 50 cm⁻¹ raised to that, which understates the entropy of what is loosely bound.", "°C": [200, 300, 400], "forward": {"rev-vdW-DF2_zero_point_change_to_the_top_eV": -0.16, "rev-vdW-DF2_prefactor_over_the_top_at_300_°C_per_s": "4.9e+12", "log10_rate_constant_per_s": {"rev-vdW-DF2": [6.4, 7.6, 8.4], "r²SCAN+rVV10": [6.6, 7.7, 8.5], "optB88-vdW": [5.5, 6.8, 7.7], "RPBE": [4.5, 6.0, 7.0], "range": [2.1, 1.7, 1.5], "range_without_RPBE": [1.1, 0.9, 0.8]}}, "backward": {"rev-vdW-DF2_zero_point_change_to_the_top_eV": -0.01, "rev-vdW-DF2_prefactor_over_the_top_at_300_°C_per_s": "1.4e+13", "log10_rate_constant_per_s": {"rev-vdW-DF2": [6.7, 7.9, 8.7], "r²SCAN+rVV10": [6.3, 7.6, 8.4], "optB88-vdW": [6.5, 7.7, 8.6], "RPBE": [6.9, 8.1, 8.9], "range": [0.6, 0.5, 0.5], "range_without_RPBE": [0.4, 0.3, 0.3]}}}, "in_rev-vdW-DF2": {"apart": {"CH3CC*": "C to 3 Ru (×2)", "CH2CC*": "C to 3 Ru (×2); C to 1 Ru", "H*": "H to 3 Ru"}, "along_the_path": {"before": {"eV_against_the_top_on_the_structures_mesh": -0.73, "parting_C3–H6_Å": 1.1, "bonded": "C to 3 Ru (×2)"}, "top": {"eV_against_the_top_on_the_structures_mesh": 0.0, "parting_C3–H6_Å": 1.59, "bonded": "C to 3 Ru (×2); C to 1 Ru; H to 1 Ru"}, "after": {"eV_against_the_top_on_the_structures_mesh": -0.5, "parting_C3–H6_Å": 2.55, "bonded": "C to 3 Ru (×2); C to 1 Ru; H to 3 Ru"}}, "at_the_top": {"bonds_to_the_slab_Å": {"C1–Ru(s)": [2.0, 2.1, 2.1], "C2–Ru(s)": [2.2, 2.2, 2.25], "C3–Ru(s)": [2.28], "H6–Ru(s)": [1.68]}, "own_bonds_Å": {"C1–C2": 1.38, "C2–C3": 1.44, "C3–H4": 1.1, "C3–H5": 1.1}, "bader_charge_e": -0.73, "bader_charges_e": {"C1": -0.44, "C2": -0.36, "C3": -0.03, "H4": 0.07, "H5": 0.07, "H6": -0.04}, "work_function_eV": {"clean": 5.3, "with_it": 4.81}, "d_band_centre_of_the_bonded_atoms_when_clean_eV": -1.46, "largest_move_of_a_slab_atom_Å": 0.16, "wavenumbers_cm-1": "912i 108 175 240 298 362 371 412 549 832 878 1042 1051 1396 1458 1800 2986 3059", "structure_Å": "C1 0.00 0.00 1.30; C2 -1.17 0.68 1.58; C3 -2.21 1.27 2.38; H4 -1.93 2.18 2.94; H5 -2.85 0.59 2.93; H6 -3.42 1.97 1.62; Ru(s) -1.44 -0.86 0.03; Ru(s) 0.03 1.67 0.03; Ru(s) 1.39 -0.80 0.11; Ru(s) -2.69 1.55 0.16"}}, "run_times": ["a search for a fragment's poses with the learned potential PET-MAD (70 atoms): 164 s on 16 vCPUs (AMD EPYC).", "a search for a step's saddles with the learned potential PET-MAD (70 atoms): 552 s on 16 vCPUs (AMD EPYC).", "rev-vdW-DF2 search for a saddle and its ends in our DFT code, with the learned potential PET-MAD choosing the steps (70 atoms): 371 s on 16 vCPUs (AMD EPYC).", "rev-vdW-DF2 relaxation of a slab in our DFT code (64 atoms): 29 s on 16 vCPUs (AMD EPYC).", "rev-vdW-DF2 single point on a slab in our DFT code, with a search for lower electronic states, 3 runs (64 to 70 atoms): 16 to 310 s each on 16 vCPUs (AMD EPYC).", "r²SCAN+rVV10 single point on a slab in our DFT code, with a search for lower electronic states, 2 runs (64 to 70 atoms): 115 to 130 s each on 16 vCPUs (AMD EPYC).", "optB88-vdW single point on a slab in our DFT code, with a search for lower electronic states, 2 runs (64 to 70 atoms): 32 to 42 s each on 16 vCPUs (AMD EPYC).", "RPBE single point on a slab in our DFT code, with a search for lower electronic states, 2 runs (64 to 70 atoms): 24 to 34 s each on 16 vCPUs (AMD EPYC).", "rev-vdW-DF2 force constants of an adsorbate by finite differences in our DFT code (70 atoms): 391 s on 16 vCPUs (AMD EPYC)."]}